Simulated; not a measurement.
{"formula": "W2Ni21B6", "space_group": "Fm-3m", "property": "orbital make-up of the electronic states", "method": {"name": "r²SCAN, with Löwdin's projections of the states", "program": "our DFT code", "known_error": "In our tests on 61 crystals, our DFT code and VASP agreed within 0.05 eV on a centre and 1 point on a share nine times in ten, but another choice of orbitals often changes a share by 10 to 60% of itself, and typically moves a centre by 0.1 eV, or by 0.3 for an early metal's d and 0.7 for a metal's p."}, "notes": ["Our DFT code projects the states on free atoms' orbitals, made orthogonal by Löwdin's method, and our own script averages over energy, so counts and shares are approximate.", "A shell's centre is the mean energy of the middle 80% of its filled states, over all its element's atoms, and its marks are the means around their 10% and 90% points. Its count includes its share of the bonds, so a formally empty shell has one too.", "Energies are from the Fermi level, and states are counted down to −12 eV, or −17 for W 5d and B 2p. A shell may have gaps between its marks, so its centre is a mean and needn't be a level. Weight in a distant band can pull a mark far out, and the centre too.", "Densities of states are of both spins, and are converged to about 5%, except beside narrow peaks and in dips. Those at the Fermi level are averaged over about 0.1 eV, so beside a steep edge they take in its tail.", "The rest of the states lies in shells that aren't named, such as most elements' outer s, or in no orbital, as between the atoms. Most metals' empty p shells aren't projected on, so their neighbours' counts and shares take in part of that weight.", "These states are calculated without spin–orbit coupling, which would split W 5d."], "values": {"filled_shells": {"W 5d": {"electrons_per_atom": 4.9, "centre_eV": -3.62, "lower_mark_eV": -5.6, "upper_mark_eV": -0.9}, "Ni 3d": {"electrons_per_atom": 8.8, "centre_eV": -2.38, "lower_mark_eV": -4.6, "upper_mark_eV": -0.6}, "B 2p": {"electrons_per_atom": 2.8, "centre_eV": -4.97, "lower_mark_eV": -7.0, "upper_mark_eV": -2.4}}, "states_at_the_fermi_level_per_eV_per_atom": 0.53, "mean_states_per_eV_per_atom_in_ranges_from_the_fermi_level": {"−1.5 to 0 eV": 1.46, "−0.3 to 0 eV": 0.75, "0 to 0.3 eV": 0.59, "0 to 1.5 eV": 0.52}, "shares_at_the_fermi_level_percent": {"Ni 3d": 73, "W 5d": 10, "B 2p": 8, "the rest": 10}, "states_at_the_fermi_level_per_eV_per_atom_of_its_element": {"W 5d": 0.78, "Ni 3d": 0.53, "B 2p": 0.19}}, "structure": {"cell": {"a": 10.388}, "sites": [["W", "8c", 0.25, 0.25, 0.25], ["Ni", "4a", 0, 0, 0], ["Ni", "32f", 0.3831, 0.3831, 0.3831], ["Ni", "48h", 0, 0.1706, 0.1706], ["B", "24e", 0.2673, 0, 0]], "relaxed_in": "r²SCAN", "starting_structure": "a calculated one from the Alexandria database"}, "ground_state": {"method": "r²SCAN", "program": "our DFT code", "energy_above_hull_meV_per_atom": 0, "magnetic_order": "none"}, "notes_on_the_results": {"notes": ["Within 1.5 eV of the Fermi level the density of states, per eV and atom and averaged over about 0.1 eV, is highest (2.23) at −1.40 eV. Within 1.5 eV of the Fermi level it is lowest (0.33) at +1.45 eV."]}, "run_times": {"this_property": ["Our DFT code, r²SCAN single point with density of states (29 atoms, 6×6×6 k-mesh, 11×11×11 k-mesh for the density of states): 59 s on 16 vCPUs (Intel Xeon)."]}}